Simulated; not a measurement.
{"formula": "C16H12N6O2", "space_group": "P2_1/c", "property": "orbital make-up of the electronic states", "method": {"name": "r²SCAN+rVV10, with Löwdin's projections of the states", "program": "our DFT code", "known_error": "In our tests on 61 crystals, our DFT code and VASP agreed within 0.05 eV on a centre and 1 point on a share nine times in ten, but another choice of orbitals often changes a share by 10 to 60% of itself, and typically moves a centre by 0.1 eV, or by 0.3 for an early metal's d and 0.7 for a metal's p."}, "notes": ["Our DFT code projects the states on free atoms' orbitals, made orthogonal by Löwdin's method, and our own script averages over energy, so counts and shares are approximate.", "A shell's centre is the mean energy of the middle 80% of its filled states, over all its element's atoms, and its marks are the means around their 10% and 90% points. Its count includes its share of the bonds, so a formally empty shell has one too.", "Energies are from the valence-band top, and states are counted down to −12 eV. A shell may have gaps between its marks, so its centre is a mean and needn't be a level. Weight in a distant band can pull a mark far out, and the centre too.", "The shares of the highest filled and the lowest empty state are means over any states that are degenerate with them. Those within 0.3 eV can differ, since a flatter band nearby can outweigh that state.", "The rest of the states lies in shells that aren't named, such as most elements' outer s, or in no orbital, as between the atoms.", "The remaining notes are on the crystal's structure and ground state.", "In a crystal of molecules, the gap in r²SCAN+rVV10 was typically 35 to 45% narrower than by G₀W₀ in our tests."], "caution": "Some of these results are doubtful; see the notes after them.", "structure": {"cell": {"a": 4.68, "b": 27.832, "c": 5.457, "beta": 107.59}, "sites": [["C", "4e", -0.0166, 0.1968, 0.1984], ["C", "4e", 0.104, 0.6479, 0.7496], ["C", "4e", 0.1397, 0.1356, 0.961], ["C", "4e", 0.183, 0.1607, 0.1905], ["C", "4e", 0.2538, 0.7064, 0.5212], ["C", "4e", 0.3435, 0.0977, 0.9366], ["C", "4e", 0.3666, 0.509, 0.8915], ["C", "4e", 0.462, 0.5438, 0.7274], ["H", "4e", 0.0105, 0.2172, 0.3731], ["H", "4e", 0.1423, 0.6289, 0.9307], ["H", "4e", 0.2063, 0.5275, 0.9698], ["H", "4e", 0.2469, 0.0207, 0.2745], ["H", "4e", 0.4132, 0.7348, 0.5201], ["H", "4e", 0.3682, 0.1525, 0.3597], ["O", "4e", 0.289, 0.5488, 0.4827], ["N", "4e", 0.2983, 0.6826, 0.7422], ["N", "4e", 0.3084, 0.0724, 0.7125], ["N", "4e", 0.4205, 0.5852, 0.3737]], "relaxed_in": "r²SCAN+rVV10", "starting_structure": "a measured one from the Crystallography Open Database"}, "values": {"filled_shells": {"C 2p": {"electrons_per_atom": 2.7, "centre_eV": -4.78, "lower_mark_eV": -9.4, "upper_mark_eV": -0.9}, "H 1s": {"electrons_per_atom": 0.7, "centre_eV": -5.24, "lower_mark_eV": -9.4, "upper_mark_eV": -2.6}, "O 2p": {"electrons_per_atom": 4.1, "centre_eV": -5.58, "lower_mark_eV": -10.0, "upper_mark_eV": -2.3}, "N 2p": {"electrons_per_atom": 3.5, "centre_eV": -3.3, "lower_mark_eV": -9.2, "upper_mark_eV": -0.4}}, "shares_within_0.3_eV_of_the_valence_band_top_percent": {"N 2p": 47, "C 2p": 37, "H 1s": 5, "O 2p": 1, "the rest": 10}, "shares_within_0.3_eV_of_the_conduction_band_bottom_percent": {"C 2p": 64, "N 2p": 25, "O 2p": 6, "H 1s": 1, "the rest": 4}, "shares_of_the_highest_filled_state_percent": {"N 2p": 56, "C 2p": 24, "H 1s": 5, "the rest": 15}, "shares_of_the_lowest_empty_state_percent": {"C 2p": 64, "N 2p": 25, "O 2p": 5, "H 1s": 1, "the rest": 5}}, "ground_state": {"method": "r²SCAN+rVV10", "program": "our DFT code", "energy_above_hull_meV_per_atom": 301, "magnetic_order": "none"}, "notes_on_the_results": {"notes": ["What a shell has below the lowest energy that is counted, as in the 2s bands of N, O and F, is left out, so its count can be short. That limit may run through a band here, so the marks and centres of O 2p may depend on it.", "The remaining notes are on the crystal's structure and ground state.", "Its volume ends 7% smaller than in the measured structure from which it began. The calculation leaves out thermal and zero-point expansion."]}, "run_times": {"this_property": ["Our DFT code, r²SCAN+rVV10 single point with density of states (72 atoms, 90 k-points, 429-point k-mesh for the density of states): 4.1 min on 16 vCPUs (Intel Xeon)."]}}